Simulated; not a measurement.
{"formula": "NaNpO2(CO3)", "space_group": "Pmn2_1", "property": "relaxed structure and formation energy", "method": {"name": "r²SCAN+U (U = 1 eV on Np)", "program": "dft", "known_error": "On 18 oxides and halides of Np and Pu in our tests, each left out of the fit of its elements' energies, it missed measured formation enthalpies by 0.04 eV per atom on average, but, partly against estimated enthalpies, it put some halides 0.05 to 0.27 too low."}, "notes": ["The values with spin–orbit coupling rest on a further run, with no atom moved and the spins started along c. All the others leave it out.", "The hull is built from a list of measured and predicted phases of these elements, in the same method. Most of those were relaxed by a learned potential and then loosely by DFT, which in a few left the potential's cell as it was.", "The energies of the metals with a U, and of O₂, F₂ and Cl₂, each have a shift that is fitted to measured formation enthalpies.", "A label such as O1 counts that element's sites, in the structure's order.", "The formation energy is relative to bcc Na, Np's fitted energy, graphite and O₂'s fitted energy.", "Our list of phases has no other structure of this formula, so none was compared.", "The moments on neptunium are the spins alone, without the orbital moment, which opposes the spin and is usually as large or larger. The real moments on neptunium, and their order, may be quite different, or they may vanish.", "Neptunium has no stable isotope, so this crystal is radioactive.", "The formation energy isn't corrected for spin–orbit coupling.", "In our tests on NpO₂ and PuO₂, the gap in r²SCAN+U was 0.9 to 1.4 eV too narrow (against the measured gaps in McCleskey et al., J. Appl. Phys. 113, 013515, 2013).", "r²SCAN+U can choose the wrong magnetic order, or give one to a crystal that really has none."], "caution": "Some of these results are doubtful; see the notes after them.", "structure": {"cell": {"a": 4.893, "b": 4.39, "c": 10.596}, "sites": [["Na", "2a", 0, 0.2779, 0], ["Np", "2a", 0, 0.7655, 0.255], ["C", "2a", 0, 0.8502, 0.7517], ["O", "2a", 0, 0.1386, 0.7799], ["O", "2a", 0, 0.7421, 0.4267], ["O", "2a", 0, 0.7796, 0.0817], ["O", "4b", 0.2321, 0.7233, 0.7381]], "relaxed_in": "r²SCAN+U (U = 1 eV on Np)", "before_relaxation": {"source": "a calculated one from the Materials Project", "space_group": "Pmn2_1", "cell": {"a": 4.927, "b": 4.393, "c": 11.036}, "sites": [["Na", "2a", 0, 0.2396, 0], ["Np", "2a", 0, 0.7201, 0.2546], ["C", "2a", 0, 0.9001, 0.7501], ["O", "2a", 0, 0.1948, 0.7718], ["O", "2a", 0, 0.7198, 0.4223], ["O", "2a", 0, 0.7283, 0.086], ["O", "4b", 0.2336, 0.7724, 0.7402]]}}, "values": {"formation_energy_eV_per_atom": -2.479, "energy_above_hull_meV_per_atom": 0, "band_gap_eV": 2.65, "gap_is_direct": true, "least_direct_gap_eV": 2.65, "density_g_per_cm3": 5.14, "volume_Å3_per_atom": 14.22, "magnetic_order": "ferromagnetic", "kind_of_order_is_decided_in_this_method": false, "net_moment_μB_per_formula_unit": 2.0, "band_gap_with_spin_orbit_eV": 2.6, "dimensions_of_bonding": 3, "is_polar": true, "nearest_neighbours_Å": {"C–O": 1.27, "Np–O": 1.82, "Na–O": 2.35}, "neighbours": {"Na": "7 O at 2.35 to 2.84 Å", "Np": "8 O (2 at 1.82 to 1.84 and 6 at 2.50 to 2.60 Å, the nearest two 179° apart) [distorted NpO₈ hexagonal bipyramid]", "C": "3 O (2 at 1.27 and 1 at 1.30 Å)", "O1": "1 C at 1.30 Å, 1 Na at 2.41 Å and 2 Np at 2.50 Å", "O2 and O3": "1 Np at 1.82 to 1.84 Å and 2 Na at 2.35 to 2.57 Å", "O4": "1 C at 1.27 Å, 2 Np at 2.52 and 2.60 Å and 1 Na at 2.84 Å"}, "shortest_distances_of_other_pairs_Å": {"Na–Np": 3.45}, "lowest_mixture_of_other_formulas": [{"formula": "Na4NpO2(CO3)3", "space_group": "Cc", "share_of_atoms": 0.594, "formation_energy_eV_per_atom": -2.145, "structure_is_by_analogy": true}, {"formula": "Np2O5", "space_group": "C2/c", "share_of_atoms": 0.219, "formation_energy_eV_per_atom": -3.232, "structure_is_from": "the Materials Project"}, {"formula": "CO2", "space_group": "Pa-3", "share_of_atoms": 0.094, "formation_energy_eV_per_atom": -1.463, "structure_is_from": "the Materials Project"}, {"formula": "NpO2", "space_group": "Fm-3m", "share_of_atoms": 0.094, "formation_energy_eV_per_atom": -3.662, "structure_is_from": "the Materials Project"}], "energy_above_that_mixture_meV_per_atom": -18}, "measured": ["Measured: formation enthalpy -1886 kJ/mol, or -2.443 eV/atom (298.15 K, solution calorimetry in 1.00 M HCl).", "Measured: formation enthalpy -1886 kJ/mol (298.15 K, solution calorimetry in 1.00 M HCl).", "Measured: volume 14.16 Å³/atom (diffraction)."], "notes_on_the_results": {"notes": ["DFT reaches this structure both by itself and after a learned potential has taken the relaxation's first steps. No distortion of lower symmetry was looked for, except any that an order of spins or orbitals brings, so the crystal may be unstable against one.", "Another state ties with parallel spins, which are shown by convention.", "The lowest orders that were compared lie within 1 meV per magnetic atom of each other, so in this method the crystal would order only below about 10 K, if at all, unless other pairs of spins couple more strongly.", "The relaxed crystal is itself among the listed phases, one from the Materials Project, and the Materials Project or the COD lists a sample in its space group.", "The magnetic order is undecided, since the lowest states are too close to rank with confidence.", "Occupations of the f shells' natural orbitals, out of 1 for each spin, with U = 1 eV on Np: Np, majority 1.00 × 2, 0.57, 0.22, 0.21, 0.05, 0.01 and minority 0.47, 0.17, 0.16, 0.05, 0.01 × 3. These 5f orbitals are found without spin–orbit coupling, which would mix them, so the real states are combinations of them.", "The electrons with a U may settle in several states, and this is the lowest that a search found in this cell.", "The band gap is direct, at the zone-boundary point k = (0, 0.5, 0). Both edges of the gap belong to the majority spin. Here k is in the reciprocal axes of the conventional cell."]}, "run_times": {"relaxation_and_ground_state": ["r²SCAN+U single point, 13 runs: from 18 s (16 atoms, 48 k-points, light settings) to 58 s (16 atoms, 40 k-points, spin-polarised) on 4 vCPUs (AMD EPYC), summing to 7.4 min.", "r²SCAN+U single point, 8 runs (spin-polarised): from 15 s (32 atoms, 24 k-points, light settings) to 43 s (16 atoms, 40 k-points) on 16 vCPUs (AMD EPYC), summing to 4.0 min.", "r²SCAN+U search for the lowest filling of the orbitals, 3 runs (16 atoms, spin-polarised, light settings): from 19 s to 63 s (both of those: 18 k-points) on 4 vCPUs (AMD EPYC), summing to 2.1 min.", "r²SCAN+U relaxation (16 atoms, 48 k-points, spin-polarised, 9 steps): 1.7 min on 16 vCPUs (AMD EPYC).", "r²SCAN+U relaxation (16 atoms, 24 k-points, spin-polarised, 8 steps): 3.9 min on 4 vCPUs (AMD EPYC).", "r²SCAN+U single point with band energies, 2 runs (16 atoms, 168 k-points, spin-polarised): 28 s (bands at 4 k-points) and 48 s (bands at 85 k-points) on 16 vCPUs (AMD EPYC).", "r²SCAN+U single point with band energies (16 atoms, 24 k-points, bands at 12 k-points, spin-polarised): 44 s on 4 vCPUs (AMD EPYC).", "r²SCAN+U+SOC single point with band energies (16 atoms, 24 k-points, bands at 12 k-points): 46 s on 16 vCPUs (AMD EPYC).", "Together these used 3.0 vCPU-hours."]}}